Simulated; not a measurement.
{"formula": "MgTi2NiIr2Al2", "space_group": "P-4m2", "property": "magnetic ground state among collinear orders", "method": {"name": "r²SCAN", "program": "dft", "known_error": "On insulators without a U in our tests, it told rightly whether a magnet has a net moment or is an antiferromagnet in 124 of 135, missed measured ordered moments by 0.4 μB on average, and gave an order to 9 of 22 that really have none. Its competing phases and elements may have used any of our builds. Put on one zero, their energies agreed within 0.13 meV per atom in nine of ten, but about one magnetic run in fifty ended in another state."}, "notes": ["The moments are spins alone, and a site's is that within a sphere whose radius is about 0.4 of its atom's shortest bond.", "The values with spin–orbit coupling rest on a further run, with no atom moved and the spins started along c. All the others leave it out."], "caution": "Some of these results are doubtful; see the notes after them.", "values": {"magnetic_order": "antiferromagnetic", "kind_of_order_is_decided_in_this_method": true, "net_moment_μB_per_formula_unit": 0.0, "site_moments_μB": {"Ti": [0.08, -0.08, 0.0], "Ni": [0.85, -0.85]}, "with_spin_orbit": {"sizes_of_spin_moments_μB": {"Ni": 0.85}}, "without_it_on_the_same_k_points": {"sizes_of_spin_moments_μB": {"Ni": 0.85}}, "list_of_orders": [{"order": "the ground state's order (spins opposed in half of the Ni–Ni pairs at 4.32 Å and all at 6.12 Å)", "energy_meV_per_magnetic_atom": -125}, {"order": "spins opposed in half of the Ni–Ni pairs at 4.32 Å and 2/3 at 6.12 Å", "energy_meV_per_magnetic_atom": -74}, {"order": "spins opposed in none of the Ni–Ni pairs at 4.32 Å and 1/3 at 6.12 Å", "energy_meV_per_magnetic_atom": -35}, {"order": "spins opposed in all of the Ni–Ni pairs at 4.32 Å and 1/3 at 6.12 Å", "energy_meV_per_magnetic_atom": -12.2}, {"order": "parallel spins", "energy_meV_per_magnetic_atom": 0}]}, "structure": {"cell": {"a": 4.312, "c": 6.152}, "sites": [["Mg", "1a", 0, 0, 0], ["Ti", "2g", 0, 0.5, 0.2584], ["Ni", "1c", 0.5, 0.5, 0.5], ["Ir", "1b", 0.5, 0.5, 0], ["Ir", "1d", 0, 0, 0.5], ["Al", "2g", 0, 0.5, 0.7393]], "relaxed_in": "r²SCAN", "starting_structure": "a calculated one from the Open Quantum Materials Database"}, "ground_state": {"method": "r²SCAN", "program": "dft", "energy_above_hull_meV_per_atom": 24}, "notes_on_the_results": {"notes": ["By their coarse meshes of k-points, the list's energies can be several meV off.", "Spins are opposed in half of the Ni–Ni pairs at 4.31 Å and in all at 6.10 Å. The spins form alternating (101) layers, 3.5 Å apart.", "This is the lowest state found from seven collinear starts. The list's distances and energies, per Ni, are from rougher runs with fewer k-points, on the structure relaxed from parallel spins. With the two compared states relaxed and with the full k-points, this state lies 124 meV per Ni below parallel spins. The list leaves out further states, from +11.7 up.", "Calculated moments can open a gap as narrow as this crystal's in one that is really a metal, as r²SCAN's do in TaSe₂, though a real gap may also be wider."]}}